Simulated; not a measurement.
{"step": "ScCl* → Sc* + Cl*", "face": "ScSi(010)", "about": "Part of a network of reactions for the thermal atomic layer deposition of ScSi on itself. The slab was cut from the crystal at rev-vdW-DF2's lattice (a = 3.975, b = 9.870, c = 3.658 Å), and is 7.6 Å thick, with its lowest 50% of atoms held and Sc and Si outermost. In rev-vdW-DF2 it had the lowest surface energy of 26 endings of 9 low-index faces that aren't polar, each in its smallest cell, at chemical potentials midway between those of the film's equilibria with its two neighbouring solids. In rev-vdW-DF2's tests of this slab with Cl, CO and an adatom, a finer k-mesh than the energies' moved an energy of adsorption by up to 0.01 eV (0.6%), a wider cell (where the site was the same) by 0.007 eV (0.3%), and more held layers by 0.02 eV (1.1%), where the percentages are of those energies' mean size. Its low work function can bring the program's warning of density in the vacuum, but 7.5 Å more vacuum moved the energies of HN(CH₃)₂, CH₃ and Br by at most 0.001 eV (0.1% of their binding).", "method": "Plane-wave PAW DFT in our DFT code. rev-vdW-DF2 made the structures and vibrations, from starts that learned potentials proposed, and r²SCAN+rVV10, optB88-vdW and RPBE are single points on those structures. optB88-vdW is close kin to rev-vdW-DF2, so their agreement shows little, and RPBE has no dispersion, so it binds large fragments too weakly. A star marks what is adsorbed. Each fragment is alone in its cell on a clean face, where a film that grows is crowded and rough. Energies are electronic, with no zero-point energy unless they say so. The slab is Sc32Si32, with its lowest 32 atoms held, in a cell of 1.16 nm² by 22.5 Å, with a dipole correction. Its k-mesh is 2×2 shifted for structures and 3×3 for energies, which are extrapolated from a Gaussian smearing of 0.2 eV. Each energy had a search for lower electronic states. rev-vdW-DF2's also tested for a magnet, and the other methods have spin only where it found one. Wavenumbers are with the slab held still, so by the reduced mass the stretch of a bond to one of its atoms is too low, by up to about half where that atom is much the lighter. Reactants and products are each at their lowest found, and apart, from runs that aren't among those timed here. Atoms count as bonded within 1.22 times the sum of their covalent radii plus 0.1 Å, and hollows of different stacking aren't told apart.", "search": "The learned potential PET-MAD began 18 scans and 40 guesses with the bonds half made, and refined the lowest, which it also tried at 24 other places. Another learned potential climbed from 32 copies of the lowest tops. DFT tried 2 of the lowest paths, and a lower one may exist. Moves between sites and conformers are taken to be faster than the step. One calculator jumped between all these structures, which is the likely cause of any warning on its trajectory's energy.", "known_errors": ["Against 15 barriers of small molecules on Ru, Rh, Ir and NiAl, derived from measurements (three are those of functionals that match molecular beams, one of them RPBE), the mean absolute error was 0.41 eV (46% of the mean size) in rev-vdW-DF2, 0.50 (55%) in r²SCAN+rVV10, 0.35 (39%) in optB88-vdW and 0.16 (18%) in RPBE. On average rev-vdW-DF2 put the 7 from the gas 0.56 eV (77%) too low, the 5 splittings on the surface 0.29 eV (31%) too low and the 3 recombinations 0.28 eV (22%) too high. In rev-vdW-DF2, 29 differences between them of over 0.2 eV (0.87 on average) were 58% off, and 86% had the right sign. So rev-vdW-DF2 missed our pass mark (0.2 eV and 25%, with differences under 50% off and 85% right in sign). RPBE met it. Trends between faces are barely tested. No measured case had a halogen, a precursor or a large ligand, or was on Mo or a silicide.", "In all 26 whole reactions that were checked against tabulated enthalpies (of metal halides, carbonyls and RuO₄), all four methods put the way from the gaseous precursor to the film too far uphill, by a mean 1.6 to 1.9 eV a molecule (47% to 57% of the mean size). Their spread doesn't show this error, and how it's shared among the steps is unknown.", "A random 162 steps were searched again on PET-MAD alone, about three times as hard and from another seed. In rev-vdW-DF2 its top was over 0.1 eV lower (about 14% of a typical barrier) in 24, and that much higher in 11. Only 10 of the lower ones were converged saddles that lead to the products, and those were at most 0.5 eV lower.", "As a test of the program alone, VASP made r²SCAN+rVV10 single points on the same structures for 1099 steps of smaller fragments without spin. Its barriers differed from our DFT code's by a mean 0.004 eV (0.6% of their mean size), and by at most 0.03."], "outcome": "The top is a saddle that was converged on DFT's forces, with a negative curvature along its mode. DFT relaxations from its two sides gave the structures before and after it. Those could stop at 0.05 eV/Å, so either may be a shelf and no true minimum.", "top_above_the_reactants_eV": {"rev-vdW-DF2": 0.74, "r²SCAN+rVV10": 0.84, "optB88-vdW": 0.74, "RPBE": 0.75, "range": "0.10 eV, 13% of their mean size (0.10 eV without RPBE)"}, "reaction_energy_eV": {"rev-vdW-DF2": 0.58, "r²SCAN+rVV10": 0.74, "optB88-vdW": 0.58, "RPBE": 0.58, "range": "0.16 eV, 26% of their mean size (0.16 eV without RPBE)", "signs": "agree"}, "rates": {"about": "By transition-state theory, at kT/h over the highest in free energy of the top and the two sides, with no tunnelling, diffusion or count of equivalent paths. Where two fragments meet, a constant is per site, and is to be multiplied by both coverages. The adsorbate's atoms vibrate harmonically on a rigid slab, with imaginary modes and those under 50 cm⁻¹ raised to that, which understates the entropy of what is loosely bound.", "°C": [200, 300, 400], "forward": {"rev-vdW-DF2_zero_point_change_to_the_top_eV": -0.01, "rev-vdW-DF2_prefactor_over_the_top_at_300_°C_per_s": "3.7e+12", "log10_rate_constant_per_s": {"rev-vdW-DF2": [4.8, 6.1, 7.1], "r²SCAN+rVV10": [3.7, 5.3, 6.4], "optB88-vdW": [4.8, 6.2, 7.2], "RPBE": [4.7, 6.1, 7.1], "range": [1.1, 0.9, 0.8], "range_without_RPBE": [1.1, 0.9, 0.8]}}, "backward": {"rev-vdW-DF2_zero_point_change_to_the_top_eV": -0.01, "rev-vdW-DF2_prefactor_over_the_top_at_300_°C_per_s": "3.5e+12", "log10_rate_constant_per_s": {"rev-vdW-DF2": [10.9, 11.2, 11.4], "r²SCAN+rVV10": [11.4, 11.6, 11.8], "optB88-vdW": [10.9, 11.2, 11.4], "RPBE": [10.8, 11.1, 11.3], "range": [0.6, 0.5, 0.5], "range_without_RPBE": [0.5, 0.4, 0.4]}}}, "in_rev-vdW-DF2": {"apart": {"ScCl*": "Sc to 4 Sc and 1 Si; Cl to 1 Sc", "Sc*": "Sc to 4 Sc and 1 Si", "Cl*": "Cl to 2 Sc"}, "along_the_path": {"before": {"eV_against_the_top_on_the_structures_mesh": -0.73, "parting_Sc1–Cl2_Å": 2.45, "bonded": "Sc to 4 Sc and 1 Si; Cl to 1 Sc"}, "top": {"eV_against_the_top_on_the_structures_mesh": 0.0, "parting_Sc1–Cl2_Å": 3.53, "bonded": "Sc to 4 Sc and 1 Si; Cl to 2 Sc"}, "after": {"eV_against_the_top_on_the_structures_mesh": -0.06, "parting_Sc1–Cl2_Å": 4.23, "bonded": "Sc to 4 Sc and 1 Si; Cl to 2 Sc"}}, "at_the_top": {"bonds_to_the_slab_Å": {"Sc1–Si(s)": [2.57], "Sc1–Sc(s)": [3.22, 3.26, 3.38, 3.43], "Cl2–Sc(s)": [2.53, 2.99]}, "bader_charge_e": -0.42, "bader_charges_e": {"Sc1": 0.39, "Cl2": -0.81}, "work_function_eV": {"clean": 2.93, "with_it": 3.37}, "d_band_centre_of_the_bonded_atoms_when_clean_eV": 1.38, "moment_of_the_cell_μB": 0.67, "largest_move_of_a_slab_atom_Å": 0.22, "wavenumbers_cm-1": "84i 56 85 89 200 206", "structure_Å": "Sc1 0.00 0.00 2.07; Cl2 -0.68 -3.46 2.27; Si(s) 0.10 0.14 -0.50; Sc(s) -0.10 2.79 0.08; Sc(s) 2.74 0.16 0.09; Sc(s) -2.56 0.23 0.05; Sc(s) 0.30 -2.55 0.13; Sc(s) -2.04 -5.07 0.16"}}, "run_times": ["a search for a fragment's poses with the learned potential PET-MAD (66 atoms): 143 s on 16 vCPUs (Intel Xeon).", "a search for a step's saddles with the learned potential PET-MAD (66 atoms): 291 s on 16 vCPUs (AMD EPYC).", "rev-vdW-DF2 search for a saddle and its ends in our DFT code, with the learned potential PET-MAD choosing the steps (66 atoms): 1,351 s on 16 vCPUs (Intel Xeon).", "rev-vdW-DF2 relaxation of a slab in our DFT code (64 atoms): 66 s on 16 vCPUs (Intel Xeon).", "rev-vdW-DF2 single point on a slab in our DFT code, with a search for lower electronic states, 3 runs (64 to 66 atoms): 38 to 354 s each on 16 vCPUs (AMD EPYC, Intel Xeon).", "r²SCAN+rVV10 single point on a slab in our DFT code, with a search for lower electronic states, 2 runs (64 to 66 atoms): 267 to 302 s each on 16 vCPUs (Intel Xeon).", "optB88-vdW single point on a slab in our DFT code, with a search for lower electronic states, 2 runs (64 to 66 atoms): 47 to 353 s each on 16 vCPUs (AMD EPYC, Intel Xeon).", "RPBE single point on a slab in our DFT code, with a search for lower electronic states, 2 runs (64 to 66 atoms): 60 to 159 s each on 16 vCPUs (AMD EPYC, Intel Xeon).", "searches for saddles and their ends with a learned potential, and not DFT (66 atoms): 14 s on one shared H100.", "rev-vdW-DF2 force constants of an adsorbate by finite differences in our DFT code (66 atoms): 353 s on 16 vCPUs (Intel Xeon)."]}